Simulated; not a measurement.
{"formula": "VW3Mo6", "space_group": "P2_1/m", "property": "electric field gradients and quadrupole couplings", "method": {"name": "r²SCAN", "program": "dft", "known_error": "In our tests on 74 crystals, 83 quadrupole couplings of various elements lay typically 10% from the measured ones, and within 25% four times in five, though small ones can be far off."}, "notes": ["Spin–orbit coupling is left out, which can move the gradients at and beside W. In our tests it moved some heavy elements' by next to nothing, and Bi's in Bi₂Se₃ by over half."], "caution": "Some of these results are doubtful; see the notes after them.", "structure": {"cell": {"a": 7.687, "b": 4.444, "c": 9.418, "beta": 105.83}, "sites": [["V", "2e", 0.0491, 0.25, 0.4017], ["W", "2e", 0.25, 0.25, 0.9988], ["W", "2e", 0.4478, 0.25, 0.5983], ["W", "2e", 0.6523, 0.25, 0.2025], ["Mo", "2e", 0.1468, 0.25, 0.697], ["Mo", "2e", 0.3483, 0.25, 0.3003], ["Mo", "2e", 0.5503, 0.25, 0.8997], ["Mo", "2e", 0.7535, 0.25, 0.501], ["Mo", "2e", 0.8507, 0.25, 0.7986], ["Mo", "2e", 0.9511, 0.25, 0.1018]], "relaxed_in": "r²SCAN", "starting_structure": "a calculated one from the Alexandria database"}, "values": {"sites": null}, "ground_state": {"method": "r²SCAN", "program": "dft", "energy_above_hull_meV_per_atom": 5, "magnetic_order": "none"}, "notes_on_the_results": {"notes": ["The gradients are for atoms at rest. Vzz is the tensor's principal value of largest size, in 10²¹ V/m², and η its asymmetry. C_Q is the size of eQVzz/h, for ⁵¹V, which has spin 7/2 and Q = −52 mb (Stone, IAEA, INDC(NDS)-0833, 2021). A site's number counts its element's sites in the structure's order. None is given as a value, since a gradient at V didn't settle.", "The gradient at V didn't settle, since its Vzz of about −0.08 changes by 0.06 on a coarser mesh of k-points.", "Vzz at other sites: W1 +0.45, W2 −0.63, W3 −0.56 (with η = 0.86, so of unsure sign), Mo1 −0.51 (with η = 0.88, so of unsure sign), Mo2 −0.70, Mo3 +0.55, Mo4 −0.35, Mo5 +0.18, Mo6 −1.07 (with η = 0.93, so of unsure sign). Vzz at W, Mo1, Mo4 and Mo5 is unsure, since it changes much with the k-points.", "At another element's site that isn't called unsure, a coarser mesh of k-points may change the gradient by up to a quarter, or by 0.04 × 10²¹ V/m² where it is small."]}, "run_times": {"this_property": ["r²SCAN single point with electric field gradients, 2 runs (20 atoms): 39 s (588 k-points) and 43 s (280 k-points) on 16 vCPUs (Intel Xeon)."]}}